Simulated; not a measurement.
{"property": "XPS core-level shifts at a defect", "host": "crystalline InGaZnO₄, with Ga and Zn ordered in rows", "formula": "InGaZnO4", "space_group": "P2/m", "defect": "Sn on a site of In next to a vacancy of Ga", "symbol": "Sn_In–v_Ga(-2)", "charge": -2, "series": ["Core-level shifts of Sn in crystalline InGaZnO₄, with Ga and Zn ordered in rows", "Core-level shifts of the host's atoms around a guest on a site of In next to a vacancy of Ga in crystalline InGaZnO₄, with Ga and Zn ordered in rows"], "method": "Every value is calculated by DFT, and not measured, in the plane-wave PAW program VASP 6.6.1. The cell has 168 sites, on a lattice from r²SCAN in our DFT code, with one mean-value k-point, a cutoff of 410 eV, a finer grid for the density than usual and the PAW files Ga_d_GW, In_d, O, Sn_d and Zn. The start is the lowest state of this charge in an earlier search of many sites, shapes and spins, in r²SCAN and HSE06. Its relaxation is in the meta-GGA r²SCAN, as a closed shell. That state's bonds, charges and core levels are used to choose at most three atoms, within 5.5 Å of the defect. On that structure, r²SCAN, the screened hybrid HSE06 and the GGA PBEsol give each one's binding energy as the difference of two total energies (ΔSCF), without and with a whole core hole. Its electron leaves the cell, the valence electrons relax, and the atoms and the other core electrons are held. The hole has no spin, and there is no spin–orbit coupling. Such an energy holds a constant of the PAW file, so only its shift is given, from a reference in the same supercell. Our own code aligns each cell with the perfect one by its far atoms' core levels, and takes out the potential of a charged defect's images, as Kumagai and Oba's point charges (Phys. Rev. B 89, 195205) in the crystal's calculated static permittivity. Bader charges are from critic2, with the smooth valence density summed in the whole density's basins, so they can differ from all-electron ones. The warm-ups start from neutral atoms' density, which in a charged cell draws a harmless warning from VASP's mixer (BRMIX).", "definitions": "A positive shift is to a higher binding energy. It's that between two peaks of one sample, with one Fermi level, in the limit of few defects. A defect that moves the Fermi level also moves all the peaks together, which isn't counted. A charged defect's own potential is counted, with no screening by free carriers or by a nearby defect of the other sign. The initial-state part is from the Kohn–Sham core level in the ground state, and the screening part is the rest, which is negative where the electrons screen the hole better than at the reference. The final state is the one that an SCF with a closed shell reached, and there are no satellites, widths or intensities. Few atoms lie beside a dilute defect, so a shift doesn't show that its peak could be seen. A small v is a vacancy.", "lab_check": "This method missed its lab check, whose mark was a mean miss of 25%. On 36 shifts of a host's atom with one or two known bonds changed, r²SCAN's mean miss was 0.63 eV, or 56% of the measured shifts' mean size (59% in HSE06 and 52% in PBEsol). Of the 34 that were measured at 0.3 eV or more, it gave 33 the right sign and 1 almost no shift, but it gave the smaller shift of Si–H in silicon the wrong sign. All are lines of O, C, Si, Ge or As, so no metal's line was checked, and none was measured at a lone defect in a bulk crystal. They are of the same bond at a surface, at an interface or in a film, where its strain, screening and charge differ. Our shift was too large in 13 of the 14 where our defect was charged (mostly O–H), and too small in 15 of the 22 where it was neutral. On 6 shifts between two forms of a guest, mostly in heavily doped or implanted samples, r²SCAN's mean miss was 2.55 eV (89%), with every sign right. Most of that miss is from two shifts in SiO₂ between forms of opposite charge, which it made about 2.5 times too large.", "known_error": "In our tests in r²SCAN, a cell about twice as large moved 35 shifts at 16 charged defects by a mean 0.02 eV (1.5% of their mean size) and at most 0.08, and 12 shifts at 6 neutral ones by a mean 0.04 eV (6%) and at most 0.15, at a deep defect in silicon. A cutoff of 600 eV with harder PAW files for the light elements moved 20 shifts by a mean 0.01 eV (0.7%). Like atoms' core levels in the perfect cells differ by up to 0.04 eV, and mostly by under 0.01, so a shift of under 0.1 eV means little. Searching 61 defects again, with three times the random moves, found a lower state at 7 of their 183 stable charges (4%).", "lines": [{"line": "Sn 3d", "atom": "Sn1", "which": "the defect's own Sn", "neighbours_in_r²SCAN": "6 O at 2.03 to 2.16 Å", "Bader_charge_in_r²SCAN_e": 2.47, "against": "the line of Sn_Ga(+1) in the same crystal", "shift_eV": {"r²SCAN": -1.22, "HSE06": -1.26, "PBEsol": -1.2}, "agreement_between_methods": "The three methods agree on the sign. They span 0.06 eV, or 5% of their mean size.", "parts_in_r²SCAN_eV": {"initial_state": -1.19, "screening": -0.03}, "alignment_and_images_included_in_r²SCAN_eV": -0.98, "reference_sites_in_r²SCAN": [{"neighbours": "5 O at 1.97 to 2.12 Å", "Bader_charge_e": 2.44}]}, {"line": "O 1s", "atom": "O2", "which": "the O whose bonds the defect changes most, or one of several such, which is on or near a site of its own, 2.0 Å from the nearest part of the defect", "neighbours_in_r²SCAN": "1 Sn at 2.03 Å and 2 In at 2.13 Å", "Bader_charge_in_r²SCAN_e": -1.23, "against": "the line of O on the same kind of site in the perfect crystal", "shift_eV": {"r²SCAN": -1.07, "HSE06": -1.06, "PBEsol": -1.03}, "shift_from_the_mean_line_of_all_its_sites_eV": {"r²SCAN": -1.17, "HSE06": -1.16, "PBEsol": -1.16}, "agreement_between_methods": "The three methods agree on the sign. They span 0.04 eV, or 4% of their mean size.", "parts_in_r²SCAN_eV": {"initial_state": -1.06, "screening": -0.01}, "alignment_and_images_included_in_r²SCAN_eV": -0.62, "reference_sites_in_r²SCAN": [{"share": 0.25, "neighbours": "2 Ga at 1.88 to 2.15 Å and 2 Zn at 1.97 to 1.98 Å", "Bader_charge_e": -1.3, "shift_from_the_mean_eV": 0.07}, {"share": 0.25, "neighbours": "2 Ga at 1.89 to 1.90 Å and 2 Zn at 1.99 to 2.34 Å", "Bader_charge_e": -1.3, "shift_from_the_mean_eV": 0.27}, {"share": 0.25, "neighbours": "1 Zn at 1.98 Å and 3 In at 2.15 to 2.17 Å", "Bader_charge_e": -1.28, "shift_from_the_mean_eV": -0.24}, {"is_this_atom's": true, "share": 0.25, "neighbours": "1 Ga at 1.94 Å and 3 In at 2.21 to 2.23 Å", "Bader_charge_e": -1.3, "shift_from_the_mean_eV": -0.1}]}, {"line": "O 1s", "atom": "O9", "which": "of the O at and around the defect, the one with the largest initial-state shift, which is on or near a site of its own, 2.2 Å from the nearest part of the defect", "neighbours_in_r²SCAN": "1 Ga at 1.81 Å and 2 Zn at 1.89 to 2.00 Å", "Bader_charge_in_r²SCAN_e": -1.27, "against": "the line of O on the same kind of site in the perfect crystal", "shift_eV": {"r²SCAN": -1.82, "HSE06": -1.89, "PBEsol": -1.72}, "shift_from_the_mean_line_of_all_its_sites_eV": {"r²SCAN": -1.55, "HSE06": -1.62, "PBEsol": -1.46}, "agreement_between_methods": "The three methods agree on the sign. They span 0.17 eV, or 9% of their mean size.", "parts_in_r²SCAN_eV": {"initial_state": -1.84, "screening": 0.02}, "alignment_and_images_included_in_r²SCAN_eV": -0.59, "reference_sites_in_r²SCAN": [{"share": 0.25, "neighbours": "2 Ga at 1.88 to 2.15 Å and 2 Zn at 1.97 to 1.98 Å", "Bader_charge_e": -1.3, "shift_from_the_mean_eV": 0.07}, {"is_this_atom's": true, "share": 0.25, "neighbours": "2 Ga at 1.89 to 1.90 Å and 2 Zn at 1.99 to 2.34 Å", "Bader_charge_e": -1.3, "shift_from_the_mean_eV": 0.27}, {"share": 0.25, "neighbours": "1 Zn at 1.98 Å and 3 In at 2.15 to 2.17 Å", "Bader_charge_e": -1.28, "shift_from_the_mean_eV": -0.24}, {"share": 0.25, "neighbours": "1 Ga at 1.94 Å and 3 In at 2.21 to 2.23 Å", "Bader_charge_e": -1.3, "shift_from_the_mean_eV": -0.1}]}], "structure_in_r²SCAN": {"shape": "One Sn lies on a 6-fold site of In, with 6 O at 2.03 to 2.16 Å. A 5-fold site of Ga is empty, 3.60 Å from the Sn. Of the host's other atoms, these have drawn together: O–In from 3.38 to 2.40 Å. The site of In that holds Sn is of kind 1 of 2, which has 6 O at 2.17 to 2.23 Å in the perfect crystal.", "largest_force_eV_per_Å": 0.05, "nearest_and_most_shifted_atoms": {"columns": "atom, x, y and z (Å from the defect's middle), Bader charge (e), and initial-state shift (eV; Ga 2p, O 1s, Sn 3d and Zn 2p) from its own site in the perfect crystal, or for one of the defect's own atoms from its reference", "rows": ["Sn1 0.812 0.470 1.538 +2.47 -1.19", "O2 -0.737 -0.427 0.583 -1.23 -1.06", "O3 0.874 2.304 0.541 -1.29 -0.13", "O4 2.436 -0.405 0.547 -1.29 -0.10", "O5 0.953 0.550 -2.026 -1.25 -1.83", "O6 -0.742 1.432 2.578 -1.30 -0.27", "O7 0.868 -1.356 2.585 -1.30 -0.23", "O8 2.410 1.384 2.662 -1.31 -0.06", "O9 -2.646 0.622 -1.892 -1.27 -1.84", "O10 -0.778 -2.617 -1.913 -1.26 -1.82", "O11 -0.749 -0.441 -4.249 -1.29 -1.24", "Zn12 -2.452 0.460 -3.879 +1.34 -1.03", "Zn13 -0.820 -2.372 -3.898 +1.34 -1.05", "Ga14 0.835 0.479 -3.902 +1.93 -1.16", "Zn15 2.427 -0.483 -1.488 +1.32 -0.82", "Zn16 0.803 2.345 -1.486 +1.32 -0.82"]}, "references": {"Sn_Ga(+1)": "One Sn lies on a 5-fold site of Ga, with 5 O at 1.97 to 2.12 Å."}, "primitive_cell_Å": ["6.6346 0.0248 0.0275", "-1.6479 2.8543 0.0000", "1.6985 0.9806 8.6074"], "supercell_matrix": [[-2, -3, 1], [0, 3, -1], [-1, -3, -1]], "nearest_image_Å": 13.2}, "run_times": ["r²SCAN relaxation in VASP, with core levels and a triplet's single point, 2 runs (167 to 168 atoms): 2,590 to 3,264 s each on 16 vCPUs (AMD EPYC).", "r²SCAN relaxation of the perfect cell in VASP, with core levels (168 atoms): 1,183 s on 16 vCPUs (AMD EPYC).", "r²SCAN single point in VASP, and its Bader charges in critic2, 3 runs (167 to 168 atoms): 737 to 1,367 s each on 16 vCPUs (AMD EPYC).", "r²SCAN single points without a core hole and with each, in VASP, from a semilocal warm-up, 3 runs (167 to 168 atoms): 1,573 to 3,792 s each on 16 vCPUs (AMD EPYC, Intel Xeon).", "HSE06 single point without a core hole, in VASP, from a semilocal warm-up, 3 runs (167 to 168 atoms): 2,598 to 3,777 s each on 16 vCPUs (AMD EPYC, Intel Xeon).", "HSE06 single point with a core hole, in VASP, from a semilocal warm-up, 8 runs (167 to 168 atoms): 2,622 to 3,961 s each on 16 vCPUs (AMD EPYC, Intel Xeon).", "PBEsol single points without a core hole and with each, in VASP, from a semilocal warm-up, 3 runs (167 to 168 atoms): 537 to 3,202 s each on 16 vCPUs (AMD EPYC, Intel Xeon).", "PBEsol single point without a core hole, in VASP, from a semilocal warm-up (168 atoms): 293 s on 16 vCPUs (AMD EPYC)."]}